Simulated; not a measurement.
{"formula": "Ca4Cu2Al3", "space_group": "C2/m", "property": "orbital make-up of the electronic states", "method": {"name": "r²SCAN, with Löwdin's projections of the states", "program": "our DFT code", "known_error": "In our tests on 61 crystals, our DFT code and VASP agreed within 0.05 eV on a centre and 1 point on a share nine times in ten, but another choice of orbitals often changes a share by 10 to 60% of itself, and typically moves a centre by 0.1 eV, or by 0.3 for an early metal's d and 0.7 for a metal's p."}, "notes": ["Our DFT code projects the states on free atoms' orbitals, made orthogonal by Löwdin's method, and our own script averages over energy, so counts and shares are approximate.", "A shell's centre is the mean energy of the middle 80% of its filled states, over all its element's atoms, and its marks are the means around their 10% and 90% points. Its count includes its share of the bonds, so a formally empty shell has one too.", "Energies are from the Fermi level, and states are counted down to −12 eV, or −17 for Al 3p. A shell may have gaps between its marks, so its centre is a mean and needn't be a level. Weight in a distant band can pull a mark far out, and the centre too.", "Densities of states are of both spins, and are converged to about 5%, except beside narrow peaks and in dips. Those at the Fermi level are averaged over about 0.1 eV, so beside a steep edge they take in its tail.", "The rest of the states lies in shells that aren't named, such as most elements' outer s, or in no orbital, as between the atoms. Most metals' empty p shells aren't projected on, so their neighbours' counts and shares take in part of that weight.", "The empty d shell of Ca is projected on for the shares, and not for the counts.", "The d shell of Ca is wide enough to take in part of the neighbours' states, so its weight at the Fermi level can be too high."], "values": {"filled_shells": {"Cu 3d": {"electrons_per_atom": 9.8, "centre_eV": -3.44, "lower_mark_eV": -4.0, "upper_mark_eV": -2.8}, "Al 3p": {"electrons_per_atom": 3.0, "centre_eV": -2.22, "lower_mark_eV": -5.4, "upper_mark_eV": -0.4}}, "states_at_the_fermi_level_per_eV_per_atom": 0.48, "mean_states_per_eV_per_atom_in_ranges_from_the_fermi_level": {"−1.5 to 0 eV": 0.52, "−0.3 to 0 eV": 0.51, "0 to 0.3 eV": 0.6, "0 to 1.5 eV": 0.6}, "shares_at_the_fermi_level_percent": {"Ca 3d": 44, "Al 3p": 30, "Cu 3d": 4, "the rest": 22}, "states_at_the_fermi_level_per_eV_per_atom_of_its_element": {"Ca 3d": 0.47, "Cu 3d": 0.09, "Al 3p": 0.43}}, "structure": {"cell": {"a": 15.274, "b": 4.112, "c": 7.253, "beta": 108.12}, "sites": [["Ca", "4i", 0.232, 0, 0.1808], ["Ca", "4i", 0.4167, 0, 0.6209], ["Cu", "4i", 0.4144, 0, 0.058], ["Al", "2a", 0, 0, 0], ["Al", "4i", 0.0907, 0, 0.7362]], "relaxed_in": "r²SCAN", "starting_structure": "a calculated one from the Alexandria database"}, "ground_state": {"method": "r²SCAN", "program": "our DFT code", "energy_above_hull_meV_per_atom": 53, "magnetic_order": "none"}, "notes_on_the_results": {"notes": ["Within 1.5 eV of the Fermi level the density of states, per eV and atom and averaged over about 0.1 eV, is highest (0.69) at +0.35 eV. Within 1.5 eV of the Fermi level it is lowest (0.46) at −0.05 eV."]}, "run_times": {"this_property": ["Our DFT code, r²SCAN single point with density of states, 2 runs (9 atoms, 405 k-points, 2,890-point k-mesh for the density of states): 55 to 68 s each on 16 vCPUs (AMD EPYC).", "Of these, the runs added for the analysis of the shells (methods run: r²SCAN) used 18 vCPU-minutes.", "Of these, the runs added for the analysis of the Fermi level (methods run: r²SCAN) used 15 vCPU-minutes.", "A calculation may also rest on runs that weren't added for it."]}}